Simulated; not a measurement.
{"subject": "Diffusion of one Mg adatom on Si(111), with one Cl on each top Si atom", "series": ["Adatoms on Si(111), with one Cl on each top Si atom, in which the adatom changes"], "substrate": "The cell has Cl₉H₉Si₅₄ and one adatom, in 11.53 × 11.53 Å at 120°, and is 26.1 Å high. The slab was cut from the bulk crystal, with 3 bilayers and an H-capped back. The lowest bilayer and its H are held. Its lattice constants are r²SCAN+rVV10's. The clean slab was relaxed in each semilocal method, also from one random shake, which found nothing lower by over 0.02 eV.", "method": {"r²SCAN+rVV10": "Plane-wave PAW in the DFT code, with a cutoff of 510 eV (the middle of a smooth one), 2 × 2 k-points centred on Γ, Gaussian smearing of 0.01 eV extrapolated to zero, and a dipole correction. Spin is collinear, with a free moment. Each site and saddle is converged to 0.03 eV/Å on DFT's own forces, and each saddle's DFT curvature along its path is negative or nearly zero, unless a doubt says otherwise. Forces had an SCF tolerance of 1e-6 eV an atom, which is looser than the default. Each energy had the default, and the program's search for lower electronic states.", "rev-vdW-DF2": "Converged in the same way in the same cell, with a cutoff of 510 eV. Its points began at r²SCAN+rVV10's, and it had no search of its own for other sites or paths.", "PBEsol": "Converged in the same way in the same cell, with a cutoff of 510 eV. Its points began at r²SCAN+rVV10's, and it had no search of its own for other sites or paths.", "HSE06+D3(BJ)": "Single points on r²SCAN+rVV10's structures, at 510 eV, with the search for lower electronic states. D3 has its published weights, under which its coefficients can jump along a path, so the barriers are HSE06's without it. Only each route's highest saddle was repeated.", "search": "The learned potential PET-MAD-S v1.6.0, corrected to this case's 15 r²SCAN+rVV10 points, proposed the structures. From 8 unlike places it found 2 sites and traced 1 path between sites. Exchange with the surface's atoms isn't covered. Every energy here is DFT's, but which sites a saddle joins, and the stability of each point in other directions, rest on that corrected potential. Two uncorrected potentials also relaxed starts on and between the surface's caps. DFT tried 2 proposals of theirs, which gave no site under the lowest until then. One more round let routes stop at minima beneath the surface that lie above the lowest site, and gave no clearly lower route on the corrected potential.", "left_out": "The energies have no zero-point or thermal part, and no spin–orbit coupling. The cell is neutral, and the surface has no defects but those named."}, "known_errors": ["Against 87 measured barriers on flat faces, mostly of metals, r²SCAN+rVV10's median error is 26% (0.08 eV), more often too high than too low, which misses our mark of 20%. Between cases that share an adatom or a substrate and differ by over 0.1 eV, it has the right order in 169 of 186 pairs, with a mean error of 47% of the mean difference. The measurements have errors too, and those of different laboratories sometimes differ severalfold. Only 9 of them aren't on metals (Ge(001), Si(001), TiO2(110), graphene), and there the median error is 31% (0.09 eV), or 26% in PBEsol.", "Against 26 measured adsorption energies of metal atoms, nearly all on metals, r²SCAN+rVV10's median error is 26% (0.53 eV; always guessing the measured median gives 15%), and it binds too strongly in 21. That misses our mark of 10%.", "A harder search from other starts, begun on another potential, was made for 19 random cases of this sort (4 slower ones, on the less symmetric faces above all, had not ended, and may do worse). It changed 1 of 18 barriers by over 0.03 eV (+0.12 eV), and 3 more had a value in only one of the searches. Rearranged structures are only met by chance, and it met one over 0.1 eV below the usual search's lowest in 4 of those cases. In one its lowest site was 0.1 eV (3%) lower.", "Thicker or wider slabs of this sort weren't tried with an adatom."], "meanings": "An adsorption energy is from the clean slab and the free atom, and is negative where the atom binds. A barrier for hopping is the highest saddle on the lowest route that was found from the adatom's lowest site to a copy of it, less that site's energy. A structure counts as rearranged, and not as a site, if an atom of the slab has left its place, or if the adatom lies over 2 Å below where it would touch the slab from above (by covalent radii). The capping Cl isn't counted in that height, so a site may lie between the caps or under them. At a site no such Cl has come off the slab.", "doubts": ["Some of these results are doubtful; see the notes after them."], "energies_eV": {"barrier for hopping, in the easiest direction": {"r²SCAN+rVV10": 0.321, "rev-vdW-DF2": 0.288, "PBEsol": 0.283, "HSE06": 0.351}, "adsorption energy": {"r²SCAN+rVV10": -0.97, "rev-vdW-DF2": -0.624, "PBEsol": -1.228, "HSE06+D3(BJ)": -0.882}, "adsorption energy in the rearranged structure": {"r²SCAN+rVV10": -2.614}}, "agreement_between_methods": ["The barrier for hopping spans 0.068 eV among these 4 methods, or 22% of their mean size.", "The adsorption energy spans 0.604 eV among these 4 methods, or 65% of their mean size.", "They agree on the sign of each energy that more than one of them gives."], "rates_per_second": {"about": "At 25, 100, 250 and 400 °C, for crossing one copy of that saddle from the site that its barrier counts from, by transition-state theory with no tunnelling or recrossing. Every method takes r²SCAN+rVV10's prefactors, which treat the adatom alone, on a held slab, as a quantum harmonic oscillator. The prefactors haven't been checked against measurements, and an error of 0.1 eV in a barrier changes a rate 49-fold at 25 °C and 5.6-fold at 400 °C.", "hopping, in the easiest direction": {"prefactor": "5.9e12, 5.9e12, 5.9e12, 5.8e12 (from vibrations of 4.8, 9.0 and 9.0 THz at the site, and 5.7 and 11.8 THz across the saddle)", "r²SCAN+rVV10": "2.2e7, 2.7e8, 4.7e9, 2.3e10", "rev-vdW-DF2": "8.0e7, 7.6e8, 9.8e9, 4.1e10", "PBEsol": "9.7e7, 8.9e8, 1.1e10, 4.4e10", "HSE06": "6.9e6, 1.1e8, 2.4e9, 1.4e10", "fastest_over_slowest": "14, 8.3, 4.5, 3.2"}}, "routes_in_r²SCAN+rVV10": {"barrier for hopping, in the easiest direction": "Routes of this height span the whole plane. On the corrected potential one of them has 2 moves, of 2.2 and 2.2 Å, and advances by (-3.8, 0.0) Å."}, "sites_and_saddles_in_r²SCAN+rVV10": {"lowest site": {"nearest_neighbours_A": "3 Cl at 2.37, 3 Si at 2.90", "height_over_the_clean_slab's_outermost_atom_A": -0.48, "most_displaced_atom_of_the_slab": "Si, by 0.23 Å", "adatom's_Bader_charge_e": 1.68, "adatom's_Hirshfeld_moment_muB": 0.0, "highest_filled_and_lowest_empty_level_at_the_sampled_k_points_from_the_vacuum_eV": {"r²SCAN+rVV10": [-4.15, -3.96], "HSE06+D3(BJ)": [-4.12, -3.87]}, "atoms_around_the_adatom_A": "Mg 0.00 0.00 0.00; Cl -2.01 1.16 0.44; Cl 0.00 -2.33 0.44; Cl 2.02 1.16 0.44; Si -1.97 1.14 -1.80; Si 1.97 1.14 -1.80; Si 0.00 -2.27 -1.80; Si -1.94 -1.12 -2.39; Si 0.00 2.24 -2.39; Si 1.94 -1.12 -2.39"}, "saddle of the hop": {"energy_over_the_lowest_site_eV": 0.321, "nearest_neighbours_A": "2 Cl at 2.31, 1 Cl at 2.75, 1 Si at 2.82", "height_over_the_clean_slab's_outermost_atom_A": -0.23, "most_displaced_atom_of_the_slab": "Cl, by 0.63 Å", "adatom's_Hirshfeld_moment_muB": 0.0, "highest_filled_and_lowest_empty_level_at_the_sampled_k_points_from_the_vacuum_eV": {"r²SCAN+rVV10": [-3.91, -3.8], "HSE06+D3(BJ)": [-3.84, -3.7]}, "adatom's_rough_share_of_the_motion_along_the_path": 0.93, "atoms_around_the_adatom_A": "Mg 0.00 0.00 0.00; Cl -2.31 0.00 0.14; Cl 2.31 0.00 0.14; Cl 0.00 -2.74 0.18; Si 0.00 1.00 -2.64; Cl 0.00 2.82 0.22; Si -2.06 -0.02 -2.12; Si 2.06 -0.02 -2.12; Si 0.00 3.21 -1.91; Si 0.00 -3.22 -1.94; Si -1.99 -2.26 -2.68; Si 1.99 -2.26 -2.68"}, "other site 1": {"energy_over_the_lowest_site_eV": 0.007, "nearest_neighbours_A": "3 Cl at 2.34, 1 Si at 2.68", "height_over_the_clean_slab's_outermost_atom_A": -0.17, "most_displaced_atom_of_the_slab": "Si, by 0.24 Å", "adatom's_Hirshfeld_moment_muB": 0.0, "highest_filled_and_lowest_empty_level_at_the_sampled_k_points_from_the_vacuum_eV": {"r²SCAN+rVV10": [-3.93, -3.78]}, "atoms_around_the_adatom_A": "Mg 0.00 0.00 0.00; Cl -2.02 -1.17 0.14; Cl 2.02 -1.17 0.14; Cl 0.00 2.34 0.14; Si 0.00 0.00 -2.68; Si -1.98 -1.14 -2.12; Si 0.00 2.29 -2.12; Si 1.98 -1.14 -2.12"}, "rearranged structure": {"energy_over_the_lowest_site_eV": -1.644, "nearest_neighbours_A": "1 Cl at 2.19, 2 Cl at 2.62, 1 Si at 2.65", "height_over_the_clean_slab's_outermost_atom_A": 0.47, "most_displaced_atom_of_the_slab": "Cl, by 2.82 Å, with its neighbours 1 Mg at 2.19 Å", "adatom's_Bader_charge_e": 1.67, "adatom's_Hirshfeld_moment_muB": 0.0, "highest_filled_and_lowest_empty_level_at_the_sampled_k_points_from_the_vacuum_eV": {"r²SCAN+rVV10": [-6.65, -5.45]}, "atoms_around_the_adatom_A": "Mg 0.00 0.00 0.00; Cl 0.26 0.16 2.17; Cl -2.50 0.64 -0.49; Cl -0.70 -2.48 -0.49; Si 1.09 0.63 -2.33; Si -2.67 0.67 -2.62; Si -0.75 -2.65 -2.62; Si 1.15 -1.49 -3.35; Si -0.71 1.74 -3.35; Cl -0.75 3.89 -0.49; Cl 3.00 -2.59 -0.49"}}, "clean_surface": {"band_edges_on_a_Γ_centred_3x3_mesh_from_the_vacuum_eV": {"r²SCAN+rVV10": [-5.93, -4.74], "HSE06+D3(BJ)": [-6.26, -4.64]}, "the_same_at_the_k_points_of_the_adatom's_runs,_which_can_miss_the_edges": {"r²SCAN+rVV10": [-5.93, -4.74], "HSE06+D3(BJ)": [-6.26, -4.64]}}, "free_atom": {"moment_muB": {"r²SCAN+rVV10": 0.0, "rev-vdW-DF2": 0.0, "PBEsol": 0.0, "HSE06+D3(BJ)": 0.0}}, "notes_on_the_results": {"doubts": ["The search met a structure in which the atom has gone beneath the surface, or displaced or reacted with its atoms, and which is 1.64 eV lower in r²SCAN+rVV10. So any barriers are those of a metastable adatom, and the barrier to that structure, which wasn't calculated, may be lower.", "For the lowest site and saddle of the hop, the program warned in HSE06+D3(BJ) that the gap may close between the k-points."]}, "run_times": ["r²SCAN+rVV10 relaxation of a clean slab (72 atoms): 63 s on 16 vCPUs (AMD EPYC).", "search for sites and paths on the learned potential PET-MAD-S v1.6.0 (73 atoms): 253 s on 8 vCPUs (Intel Xeon).", "r²SCAN+rVV10 single points that steer the search in the DFT code, 6 runs (73 atoms): 9 to 17 s each on one H100.", "search for sites and paths on the learned potential PET-MAD-S v1.6.0, corrected to the DFT points so far, 4 runs (73 atoms): 50 to 145 s each on 8 vCPUs (AMD EPYC, Intel Xeon).", "r²SCAN+rVV10 points that settle a minimum, and its search for lower states, in the DFT code, 5 runs (73 atoms): 23 to 47 s each on one H100.", "r²SCAN+rVV10 points that settle a saddle, and its search for lower states, in the DFT code (73 atoms): 34 s on one H100.", "search for sites between the caps, on the learned potential PET-MAD-S v1.6.0 (73 atoms): 54 s on 16 vCPUs (AMD EPYC).", "search for sites between the caps, on the learned potential PET-OMat-S v1.0.0 (73 atoms): 44 s on 16 vCPUs (AMD EPYC).", "r²SCAN+rVV10 single point of a clean slab, with the search for lower states, in the DFT code (72 atoms): 93 s on 16 vCPUs (AMD EPYC).", "r²SCAN+rVV10 states of a free atom in the DFT code (1 atoms): 47 s on 8 vCPUs (AMD EPYC).", "r²SCAN+rVV10 single point of a clean slab, for its band edges, in the DFT code (72 atoms): 9 s on one H200.", "r²SCAN+rVV10 single points for the adatom's vibrations in the DFT code, 2 runs (73 atoms): 15 to 29 s each on one H100.", "rev-vdW-DF2 relaxation of a clean slab, 2 runs (72 atoms): 29 to 135 s each on 16 vCPUs (AMD EPYC).", "rev-vdW-DF2 single point of a clean slab, with the search for lower states, in the DFT code (72 atoms): 70 s on 16 vCPUs (AMD EPYC).", "rev-vdW-DF2 states of a free atom in the DFT code (1 atoms): 17 s on 8 vCPUs (AMD EPYC).", "rev-vdW-DF2 points that settle a minimum, and its search for lower states, in the DFT code, 2 runs (73 atoms): 22 to 29 s each on one H100.", "rev-vdW-DF2 points that settle a saddle, and its search for lower states, in the DFT code (73 atoms): 25 s on one H100.", "PBEsol relaxation of a clean slab, 2 runs (72 atoms): 15 to 85 s each on 16 vCPUs (AMD EPYC).", "PBEsol single point of a clean slab, with the search for lower states, in the DFT code (72 atoms): 77 s on 16 vCPUs (AMD EPYC).", "PBEsol states of a free atom in the DFT code (1 atoms): 8 s on 8 vCPUs (AMD EPYC).", "PBEsol points that settle a minimum, and its search for lower states, in the DFT code, 2 runs (73 atoms): 23 to 27 s each on one H100.", "PBEsol points that settle a saddle, and its search for lower states, in the DFT code (73 atoms): 70 s on one H100.", "HSE06+D3(BJ) single point of a clean slab, with the search for lower states, in the DFT code (72 atoms): 25 s on one H200.", "HSE06+D3(BJ) states of a free atom in the DFT code (1 atoms): 50 s on 8 vCPUs (AMD EPYC 9755).", "HSE06+D3(BJ) single point of a clean slab, for its band edges, in the DFT code (72 atoms): 11 s on one H200.", "HSE06+D3(BJ) single points, with the search for lower states, in the DFT code (73 atoms): 36 s on one H100."]}